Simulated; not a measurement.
{"formula": "C18H10N2O", "space_group": "P-1", "property": "Bader charges", "method": {"name": "r²SCAN+rVV10, with Bader's analysis of the density", "program": "our DFT code", "known_error": "In our tests on over 100 crystals, our DFT code's and VASP's mean charges of an element differed by 0.01 e in the median, and by about 0.3 e at most, in perchlorates, where our DFT code's match a calculation with all the electrons."}, "notes": ["Sites are numbered by element in the order of the structure's list, and are given only where an element's atoms differ by 0.05 e or more.", "A Bader charge is not an oxidation state: in a salt it's usually smaller, and in an alloy it also counts how the atoms share the space.", "Our own script averages the atoms' charges, and gives any maximum of the density on a bond between two like atoms of a non-metal or metalloid to those atoms."], "caution": "The crystal's structure or ground state is in some doubt; see the notes after the results.", "structure": {"cell": {"a": 7.199, "b": 9.308, "c": 9.857, "alpha": 76.83, "beta": 74.96, "gamma": 85.72}, "sites": [["C", "2i", 0.0558, 0.3682, 0.2382], ["C", "2i", 0.0703, 0.5407, 0.6824], ["C", "2i", 0.0878, 0.3899, 0.7471], ["C", "2i", 0.1038, 0.2194, 0.2872], ["C", "2i", 0.1649, 0.4292, 0.0981], ["C", "2i", 0.1842, 0.5879, 0.5359], ["C", "2i", 0.2011, 0.7345, 0.4555], ["C", "2i", 0.1985, 0.2922, 0.6752], ["C", "2i", 0.2133, 0.0916, 0.8853], ["C", "2i", 0.2338, 0.1381, 0.7367], ["C", "2i", 0.2593, 0.9475, 0.9435], ["C", "2i", 0.2887, 0.479, 0.4672], ["C", "2i", 0.2995, 0.0372, 0.648], ["C", "2i", 0.3122, 0.7677, 0.3159], ["C", "2i", 0.3265, 0.8479, 0.8549], ["C", "2i", 0.3454, 0.8935, 0.7074], ["C", "2i", 0.3981, 0.5116, 0.3256], ["C", "2i", 0.4085, 0.6561, 0.2498], ["H", "2i", 0.0102, 0.3491, 0.8574], ["H", "2i", 0.128, 0.8241, 0.502], ["H", "2i", 0.1662, 0.1688, 0.9552], ["H", "2i", 0.2426, 0.9134, 0.0586], ["H", "2i", 0.3244, 0.8823, 0.2599], ["H", "2i", 0.3117, 0.071, 0.5334], ["H", "2i", 0.3622, 0.7351, 0.9007], ["H", "2i", 0.3964, 0.8164, 0.6377], ["H", "2i", 0.4748, 0.4239, 0.2771], ["H", "2i", 0.4951, 0.6812, 0.1399], ["O", "2i", 0.2911, 0.3342, 0.5352], ["N", "2i", 0.1531, 0.0976, 0.3204], ["N", "2i", 0.2575, 0.4783, 0.9836]], "relaxed_in": "r²SCAN+rVV10", "starting_structure": "a measured one from the Crystallography Open Database"}, "values": {"mean_charges_e": {"C": 0.16, "H": 0.08, "O": -1.18, "N": -1.28}, "charges_of_unlike_sites_e": {"C1": 0.22, "C2": 0.04, "C3": 0.06, "C4": 0.92, "C5": 0.92, "C6": 0.01, "C7": -0.04, "C8": 0.5, "C9": -0.03, "C10": 0.01, "C11": -0.03, "C12": 0.46, "C13": -0.02, "C14": -0.02, "C15": -0.04, "C16": -0.02, "C17": 0.01, "C18": -0.02, "H1": 0.09, "H2": 0.11, "H3": 0.06, "H4": 0.06, "H5": 0.1, "H6": 0.1, "H7": 0.08, "H8": 0.05, "H9": 0.09, "H10": 0.09}, "mean_basin_volumes_Å3": {"C": 10.4, "H": 6.4, "O": 13.3, "N": 22.5}}, "ground_state": {"method": "r²SCAN+rVV10", "program": "our DFT code", "energy_above_hull_meV_per_atom": 280, "magnetic_order": "none"}, "notes_on_the_results": {"notes": ["The remaining notes are on the crystal's structure and ground state.", "Its volume ends 7% smaller than in the measured structure from which it began. The calculation leaves out thermal and zero-point expansion.", "In our tests on crystals of molecules, so narrow a gap in r²SCAN+rVV10 was typically 25 to 40% narrower than HSE06's, which may itself be too narrow."]}, "run_times": {"this_property": ["Our DFT code, r²SCAN+rVV10 single point with Bader charges (62 atoms, 72 k-points): 38 s on 16 vCPUs (AMD EPYC)."]}}